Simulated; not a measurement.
{"formula": "Ag3BO3", "space_group": "P6_3/mmc", "property": "relaxed structure and formation energy", "method": {"name": "r²SCAN+rVV10", "program": "dft", "known_error": "On layered crystals in our tests, it missed measured formation enthalpies by 0.08 eV per atom and volumes by 1.9% on average. Its competing phases and elements may have used any of our builds. Put on one zero, their energies agreed within 0.13 meV per atom in nine of ten, but about one magnetic run in fifty ended in another state."}, "notes": ["A learned potential took the relaxation's first steps, and DFT finished it. No distortion of lower symmetry was looked for, except any that an order of spins or orbitals brings, so the crystal may be unstable against one.", "The hull is built from a list of measured and predicted phases of these elements, in the same method. Most of those were relaxed by a learned potential and then loosely by DFT, which in a few left the potential's cell as it was.", "In our tests the cohesive energies of 22 transition metals missed by 0.4 eV per atom on average, and a compound carries its elements' errors in proportion.", "The states at the Fermi level are averaged over about 0.1 eV.", "The formation energy is relative to fcc Ag, α-rhombohedral B and O₂ molecules.", "r²SCAN+rVV10 puts Cu's and Ag's filled d levels too high, so such a compound's gap is typically 0.8 to 1.5 eV too narrow, and can close."], "structure": {"cell": {"a": 6.466, "c": 5.252}, "sites": [["Ag", "6h", 0.8248, 0.6496, 0.25], ["B", "2c", "1/3", "2/3", 0.25], ["O", "6h", 0.2108, 0.4216, 0.25]], "relaxed_in": "r²SCAN+rVV10", "before_relaxation": {"source": "a calculated one from the Alexandria database", "space_group": "P6_3/mmc", "cell": {"a": 6.509, "c": 5.789}, "sites": [["Ag", "6h", 0.8323, 0.6646, 0.25], ["B", "2c", "1/3", "2/3", 0.25], ["O", "6h", 0.2109, 0.4218, 0.25]]}}, "values": {"formation_energy_eV_per_atom": -0.953, "energy_above_hull_meV_per_atom": 93, "cohesive_energy_eV_per_atom": 4.43, "band_gap_eV": 0.0, "states_at_fermi_level_per_eV_per_atom": 0.09, "unenhanced_sommerfeld_coefficient_mJ_per_K2_per_mol_of_atoms": 0.21, "density_g_per_cm3": 6.68, "volume_Å3_per_atom": 13.58, "magnetic_order": "none", "dimensions_of_bonding": 3, "is_polar": false, "nearest_neighbours_Å": {"B–O": 1.37, "Ag–O": 2.19}, "neighbours": {"Ag": "4 O (2 at 2.19 and 2 at 2.66 Å, the nearest two 138° apart) and 2 Ag at 3.07 Å [AgO₄, with angles of 93, 138 and 163°]", "B": "3 O at 1.37 Å", "O": "1 B at 1.37 Å and 4 Ag (2 at 2.19 and 2 at 2.66 Å)"}, "lowest_mixture_of_other_formulas": [{"formula": "Ag3B5O9", "space_group": "P2_12_12_1", "share_of_atoms": 0.486, "formation_energy_eV_per_atom": -1.985, "structure_is_from": "the Materials Project"}, {"formula": "Ag3O", "space_group": "P-31m", "share_of_atoms": 0.343, "formation_energy_eV_per_atom": -0.144, "structure_is_from": "the Materials Project"}, {"formula": "AgO", "space_group": "P2_1/c", "share_of_atoms": 0.171, "formation_energy_eV_per_atom": -0.188, "structure_is_from": "the Materials Project"}], "energy_above_that_mixture_meV_per_atom": 93}, "measured": ["Measured on Ag3BO3 (R32): volume 13.59 Å³/atom (diffraction)."], "notes_on_the_results": {"notes": ["Through its 4 O, Ag shares edges with 4 Ag, and corners with 4 Ag (Ag–O–Ag 102 to 163°) and 4 B. Through its 3 O, B shares corners with 12 Ag.", "The crystal's strongest bonds, judged by their lengths, formed layers before its relaxation, and now form a three-dimensional network. A bond that joins them, Ag–O, has shortened from 2.94 to 2.66 Å.", "Another structure of this formula, a measured one (COD 1509894) in space group R-3c, lies 87 meV per atom below the crystal. That structure has a formation energy of −1.040 eV per atom and 13.2 Å³ per atom, and is listed with 28 atoms in its primitive cell. On its own mesh of k-points, that structure's gap is 1.1 eV in r²SCAN+rVV10.", "No lower state came from starting with parallel spins.", "It has no gap, as the valence and conduction bands overlap, by at least 0.37 eV."]}, "run_times": {"relaxation_and_ground_state": ["The learned potential PET-MAD, first guess at the structure, which DFT may not use (14 atoms): 14 s on 4 vCPUs (AMD EPYC).", "r²SCAN+rVV10 single point, 2 runs (14 atoms): 8 s (80 k-points, spin-polarised) and 17 s (252 k-points, light settings) on 4 vCPUs (Intel Xeon).", "r²SCAN+rVV10 single point, 3 runs (14 atoms): from 6 s to 13 s (both of those: 252 k-points, spin-polarised, light settings) on 16 vCPUs (Intel Xeon), summing to 30 s.", "r²SCAN+rVV10 relaxation (14 atoms, 252 k-points, 9 steps): 9 s on 16 vCPUs (AMD EPYC).", "r²SCAN+rVV10 single point with band energies, 2 runs (14 atoms, 288 k-points): 6 s (bands at 116 k-points) and 8 s (bands at 339 k-points) on 16 vCPUs (AMD EPYC).", "r²SCAN+rVV10 single point with band energies (14 atoms, 288 k-points, bands at 12 k-points): 16 s on 4 vCPUs (Intel Xeon).", "Together these used 18 vCPU-minutes."]}}